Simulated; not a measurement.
{"formula": "Cs2Li2SrBr6", "space_group": "C2/m", "property": "spin–orbit splittings at the band edges", "method": {"name": "r²SCAN with spin–orbit coupling", "program": "dft", "known_error": "In our tests on 11 semiconductors with no atom heavier than tellurium, r²SCAN's split-off energies were typically 5% under the measured ones (in Carrier and Wei, arXiv:cond-mat/0403409), while its gaps are usually too narrow, and its spin splittings have had only one test against measurement (Sakano et al., arXiv:1205.3005)."}, "notes": ["The bands, and so the gap, were made self-consistent with spin–orbit coupling, with no atom moved.", "The crystal has an inversion, which with time reversal keeps every level twofold, so no band's spins are split.", "Coordinates of k are in the reciprocal axes of the conventional cell.", "The remaining notes are on the crystal's structure and ground state.", "The gap of a halide in r²SCAN+rVV10 is typically 25 to 35% too narrow, by our tests."], "values": {"r²SCAN_gap_without_the_coupling_eV": 4.99, "r²SCAN_gap_with_the_coupling_eV": 4.96, "valence_top_at": "near k = (0.33, 0, 0)", "conduction_bottom_at": "Γ", "valence_spin_splitting_meV": 0, "valence_spin_splitting_coefficient_α_eV_Å": 0, "conduction_spin_splitting_meV": 0, "conduction_spin_splitting_coefficient_α_eV_Å": 0}, "structure": {"cell": {"a": 13.774, "b": 7.915, "c": 8.275, "beta": 117.2}, "sites": [["Cs", "4i", 0.2195, 0, 0.6883], ["Li", "4i", 0.4366, 0, 0.2623], ["Sr", "2a", 0, 0, 0], ["Br", "4i", 0.2437, 0, 0.1463], ["Br", "8j", 0.0432, 0.2512, 0.2989]], "relaxed_in": "r²SCAN+rVV10", "starting_structure": "a calculated one from the Alexandria database"}, "ground_state": {"method": "r²SCAN+rVV10", "program": "dft", "energy_above_hull_meV_per_atom": 63, "magnetic_order": "none"}, "notes_on_the_results": {"notes": ["Without the coupling, neither edge is a threefold level that lies clear of the other bands, so no split-off energy is given."]}, "run_times": {"this_property": ["r²SCAN single point, 2 runs (11 atoms): 10 s (3×3×3 k-mesh) and 23 s (120 k-points) on 4 vCPUs (Intel Xeon).", "r²SCAN single point with band energies (11 atoms, 3×3×3 k-mesh, bands at 76 k-points): 10 s on 16 vCPUs (Intel Xeon).", "r²SCAN single point with band energies (11 atoms, 3×3×3 k-mesh, bands at 20 k-points): 17 s on 4 vCPUs (Intel Xeon).", "r²SCAN+SOC single point with band energies (11 atoms, 3×3×3 k-mesh, with a search for the band edges over many further k-points): 18 s on 16 vCPUs (Intel Xeon).", "Together these used 11 vCPU-minutes."]}}